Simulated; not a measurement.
{"formula": "Ag2HgGeTe3Se", "space_group": "Cm", "property": "effective masses", "method": {"name": "r²SCAN+rVV10 without spin–orbit coupling or phonons, as the bare bands' conductivity masses, averaged over each edge's carriers at 300 K", "program": "The DFT code and BoltzTraP2 26.3.1"}, "notes": ["A carrier's mass is the harmonic mean over directions.", "The distance to the next band is the least at one k-point, among the states within 0.1 eV of the edge.", "Spin–orbit coupling on its heavy atoms can change the masses markedly.", "Coordinates of k are in the reciprocal axes of the conventional cell.", "The remaining notes are on the crystal's structure and ground state.", "The ground state's two gaps alone don't show whether spin–orbit coupling has inverted the bands.", "r²SCAN+rVV10 puts Cu's and Ag's filled d levels too high, so such a compound's gap is typically 0.6 to 1.1 eV too narrow, and can close.", "With spin–orbit coupling a gap in r²SCAN+rVV10 is usually too narrow, unless the bands are inverted, so it needn't be nearer the real one than the gap without."], "caution": "Some of these results are doubtful; see the notes after them.", "values": {"electron_mass_mₑ": 0.13, "electron_masses_by_direction_mₑ": {"along b": 0.094, "at 15° from the normal to the bc plane": 0.14, "at 15° from c": 0.17}, "electron_density_of_states_mass_mₑ": 0.14, "effective_density_of_conduction_states_at_300_K_per_cm3": 1.4e+18, "conduction_bottom_at": "Γ", "distance_to_the_next_conduction_band_eV": 1.09, "hole_mass_mₑ": 0.36, "hole_masses_by_direction_mₑ": {"along b": 0.18, "at 5° from the normal to the ab plane": 0.47, "at 5° from a": 1.6}, "hole_density_of_states_mass_mₑ": 0.58, "effective_density_of_valence_states_at_300_K_per_cm3": 1.1e+19, "valence_top_at": "Γ", "distance_to_the_next_valence_band_eV": 0.03}, "structure": {"cell": {"a": 8.817, "b": 8.832, "c": 7.516, "beta": 125.12}, "sites": [["Ag", "4b", 0, 0.2281, 0], ["Hg", "2a", 0.5677, 0, 0.4985], ["Ge", "2a", 0.0339, 0, 0.4704], ["Te", "2a", 0.669, 0, 0.2062], ["Te", "4b", 0.1263, 0.2314, 0.7312], ["Se", "2a", 0.1574, 0, 0.2621]], "relaxed_in": "r²SCAN+rVV10", "starting_structure": "a calculated one from the Open Quantum Materials Database"}, "ground_state": {"method": "r²SCAN+rVV10", "program": "dft", "energy_above_hull_meV_per_atom": 27, "magnetic_order": "none"}, "notes_on_the_results": {"notes": ["Spin–orbit coupling may invert these bands, which would make these masses false.", "With spin–orbit coupling the conduction bottom is at a point near k = (1, 0.02, −0.5), so the electrons' masses may differ from these.", "The gap of these bands, 0.16 eV, is well under HSE06's with spin–orbit coupling, 0.36, so a light band's mass is probably too light.", "The remaining notes are on the crystal's structure and ground state.", "The crystal's relaxation moved far from the starting structure."], "on_the_method": {"known_error": "These bands' gap is far from HSE06's, which our tests don't cover, and a light band's mass can then be off by a factor of two or more."}}, "run_times": {"this_property": ["r²SCAN+rVV10 single point with band energies, 5 runs (8 atoms, 100 k-points): from 15 s (bands at 72 k-points) to 86 s (bands at 320 k-points) on 16 vCPUs, summing to 4.6 min.", "r²SCAN+rVV10 single point with band energies (8 atoms, 100 k-points, bands at 25 k-points): 76 s on 4 vCPUs (AMD EPYC).", "BoltzTraP2, band interpolation and Boltzmann transport (8 atoms, 4 bands, 614 irreducible k-points): 25 s on 4 vCPUs (Intel Xeon).", "Together these used 81 vCPU-minutes."]}}